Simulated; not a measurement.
{"formula": "NiRu2Pt8", "space_group": "C2/m", "property": "orbital make-up of the electronic states", "method": {"name": "r²SCAN, with Löwdin's projections of the states", "program": "our DFT code", "known_error": "In our tests on 61 crystals, our DFT code and VASP agreed within 0.05 eV on a centre and 1 point on a share nine times in ten, but another choice of orbitals often changes a share by 10 to 60% of itself, and typically moves a centre by 0.1 eV, or by 0.3 for an early metal's d and 0.7 for a metal's p."}, "notes": ["Our DFT code projects the states on free atoms' orbitals, made orthogonal by Löwdin's method, and our own script averages over energy, so counts and shares are approximate.", "A shell's centre is the mean energy of the middle 80% of its filled states, over all its element's atoms, and its marks are the means around their 10% and 90% points. Its count includes its share of the bonds, so a formally empty shell has one too.", "Energies are from the Fermi level, and states are counted down to −12 eV. A shell may have gaps between its marks, so its centre is a mean and needn't be a level. Weight in a distant band can pull a mark far out, and the centre too.", "Densities of states are of both spins, and are converged to about 5%, except beside narrow peaks and in dips. Those at the Fermi level are averaged over about 0.1 eV, so beside a steep edge they take in its tail.", "The rest of the states lies in shells that aren't named, such as most elements' outer s, or in no orbital, as between the atoms. Most metals' empty p shells aren't projected on, so their neighbours' counts and shares take in part of that weight.", "These states are calculated without spin–orbit coupling, which would split Pt 5d.", "The remaining notes are on the crystal's structure and ground state.", "The magnetic orders were compared without spin–orbit coupling, which is strong on Ru, and can change which is lowest.", "r²SCAN can give a metal moments that are too large, or that the real one lacks, and can choose the wrong order."], "structure": {"cell": {"a": 13.974, "b": 3.879, "c": 6.157, "beta": 105.11}, "sites": [["Ni", "2a", 0, 0, 0], ["Ru", "4i", 0.2731, 0, 0.3717], ["Pt", "4i", 0.093, 0, 0.4521], ["Pt", "4i", 0.181, 0, 0.9174], ["Pt", "4i", 0.3628, 0, 0.8111], ["Pt", "4i", 0.4529, 0, 0.2664]], "relaxed_in": "r²SCAN", "starting_structure": "a calculated one from the Alexandria database"}, "values": {"filled_shells": {"Ni 3d": {"electrons_per_atom": 8.7, "centre_eV": -2.15, "lower_mark_eV": -4.3, "upper_mark_eV": -0.6}, "Ru 4d": {"electrons_per_atom": 7.2, "centre_eV": -3.04, "lower_mark_eV": -6.2, "upper_mark_eV": -0.5}, "Pt 5d": {"electrons_per_atom": 8.9, "centre_eV": -3.72, "lower_mark_eV": -6.3, "upper_mark_eV": -0.9}}, "states_at_the_fermi_level_per_eV_per_atom": 1.15, "mean_states_per_eV_per_atom_in_ranges_from_the_fermi_level": {"−1.5 to 0 eV": 1.19, "−0.3 to 0 eV": 1.14, "0 to 0.3 eV": 1.19, "0 to 1.5 eV": 0.77}, "shares_at_the_fermi_level_percent": {"Pt 5d": 61, "Ru 4d": 26, "Ni 3d": 7, "the rest": 5}, "states_at_the_fermi_level_per_eV_per_atom_of_its_element": {"Ni 3d": 0.94, "Ru 4d": 1.66, "Pt 5d": 0.96}}, "ground_state": {"method": "r²SCAN", "program": "our DFT code", "energy_above_hull_meV_per_atom": 30, "magnetic_order": "ferromagnetic"}, "notes_on_the_results": {"notes": ["Within 1.5 eV of the Fermi level the density of states, per eV and atom and averaged over about 0.1 eV, is highest (1.30) at the lower end of that range. Within 1.5 eV of the Fermi level it is lowest (0.27) at the upper end of that range."]}, "run_times": {"this_property": ["Our DFT code, r²SCAN single point with density of states (11 atoms, 600 k-points, 3,564-point k-mesh for the density of states, spin-polarised): 6.0 min on 16 vCPUs (Intel Xeon)."]}}